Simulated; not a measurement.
{"formula": "Ba2MgAg7", "space_group": "P-4m2", "property": "orbital make-up of the electronic states", "method": {"name": "r²SCAN, with Löwdin's projections of the states", "program": "our DFT code", "known_error": "In our tests on 61 crystals, our DFT code and VASP agreed within 0.05 eV on a centre and 1 point on a share nine times in ten, but another choice of orbitals often changes a share by 10 to 60% of itself, and typically moves a centre by 0.1 eV, or by 0.3 for an early metal's d and 0.7 for a metal's p."}, "notes": ["Our DFT code projects the states on free atoms' orbitals, made orthogonal by Löwdin's method, and our own script averages over energy, so counts and shares are approximate.", "A shell's centre is the mean energy of the middle 80% of its filled states, over all its element's atoms, and its marks are the means around their 10% and 90% points. Its count includes its share of the bonds, so a formally empty shell has one too.", "Energies are from the Fermi level, and states are counted down to −12 eV, or −17 for Ba 5p. A shell may have gaps between its marks, so its centre is a mean and needn't be a level. Weight in a distant band can pull a mark far out, and the centre too.", "Densities of states are of both spins, and are converged to about 5%, except beside narrow peaks and in dips. Those at the Fermi level are averaged over about 0.1 eV, so beside a steep edge they take in its tail.", "The empty d shell of Ba is projected on for the shares, and not for the counts.", "The d shell of Ba is wide enough to take in part of the neighbours' states, so its weight at the Fermi level can be too high.", "These states are calculated without spin–orbit coupling, which would split Ba 5p."], "caution": "Some of these results are doubtful; see the notes after them.", "structure": {"cell": {"a": 4.641, "c": 11.711}, "sites": [["Ba", "2g", 0, 0.5, 0.2608], ["Mg", "1a", 0, 0, 0], ["Ag", "1b", 0.5, 0.5, 0], ["Ag", "1c", 0.5, 0.5, 0.5], ["Ag", "1d", 0, 0, 0.5], ["Ag", "2g", 0, 0.5, 0.6314], ["Ag", "2g", 0, 0.5, 0.8662]], "relaxed_in": "r²SCAN", "starting_structure": "a calculated one from the Alexandria database"}, "values": {"filled_shells": {"Ba 5p": {"electrons_per_atom": 6.0, "centre_eV": -14.04, "lower_mark_eV": -14.1, "upper_mark_eV": -13.9}, "Ag 4d": {"electrons_per_atom": 9.9, "centre_eV": -4.87, "lower_mark_eV": -5.7, "upper_mark_eV": -3.8}}, "states_at_the_fermi_level_per_eV_per_atom": 0.42, "mean_states_per_eV_per_atom_in_ranges_from_the_fermi_level": {"−1.5 to 0 eV": 0.33, "−0.3 to 0 eV": 0.36, "0 to 0.3 eV": 0.43, "0 to 1.5 eV": 0.59}, "shares_at_the_fermi_level_percent": {"Ba 5d": 35, "Ag 4d": 6, "the rest": 59}, "states_at_the_fermi_level_per_eV_per_atom_of_its_element": {"Ba 5d": 0.74, "Ag 4d": 0.033}}, "ground_state": {"method": "r²SCAN", "program": "our DFT code", "energy_above_hull_meV_per_atom": 61, "magnetic_order": "none"}, "notes_on_the_results": {"notes": ["Within 1.5 eV of the Fermi level the density of states, per eV and atom and averaged over about 0.1 eV, is highest (0.75) at +1.45 eV. Within 1.5 eV of the Fermi level it is lowest (0.24) at −0.40 eV.", "The rest of the states lies in shells that aren't named, such as most elements' outer s, or in no orbital, as between the atoms. At the Fermi level it is so large that the named shells are a poor description. Most metals' empty p shells aren't projected on, so their neighbours' counts and shares take in part of that weight."]}, "run_times": {"this_property": ["Our DFT code, r²SCAN single point with density of states, 2 runs (10 atoms, 192 k-points, 1,176-point k-mesh for the density of states): 40 to 44 s each on 16 vCPUs (Intel Xeon).", "Of these, the runs added for the analysis of the shells (methods run: r²SCAN) used 11 vCPU-minutes.", "Of these, the runs added for the analysis of the Fermi level (methods run: r²SCAN) used 12 vCPU-minutes.", "A calculation may also rest on runs that weren't added for it."]}}